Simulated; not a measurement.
{"formula": "Rb2PbO3", "space_group": "Pnma", "property": "point defect", "of": {"defect": "C on O's site", "site": ["O", "8d", 0.0068, 0.1201, 0.7289]}, "method": {"name": "r²SCAN supercell at one k-point, searched from several starting structures in PBEsol, corrected for its size, and set against HSE06's band edges", "program": "VASP 6.6.1, with our DFT code for the band edges and the permittivity, and pydefect 0.10.1 for the correction", "known_error": "Twenty-four acceptors' levels were 0.26 eV from measured ones on average, and mostly too deep; formation energies were 0.5 eV off for Schottky and Frenkel pairs, nearly all in halides, and a like calculation of neutral oxygen vacancies was 0.8 eV off."}, "notes": ["The remaining notes are on the crystal's structure and ground state.", "The gap in r²SCAN is typically 20 to 30% too narrow, by our tests."], "caution": "Some of these results are doubtful; see the notes after them.", "values": {"stable_charges": null, "transition_levels": null, "formation_energy_with_fermi_level_at_valence_band_top_eV": null, "formation_energy_with_fermi_level_in_mid_gap_eV": null}, "structure": {"cell": {"a": 6.061, "b": 10.911, "c": 7.392}, "sites": [["Rb", "8d", 0.2346, 0.087, 0.1076], ["Pb", "4c", 0.2657, 0.25, 0.6571], ["O", "4c", 0.3376, 0.25, 0.3885], ["O", "8d", 0.0068, 0.1201, 0.7289]], "relaxed_in": "r²SCAN", "starting_structure": "a measured one from the Crystallography Open Database"}, "ground_state": {"method": "r²SCAN", "program": "our DFT code", "energy_above_hull_meV_per_atom": 0, "magnetic_order": "none"}, "notes_on_the_results": {"notes": ["Charges from +2 to −2 were calculated, in a supercell of 48 atoms whose images lie 9.6 Å apart. There, at one mean-value k-point, away from Γ, VASP relaxed 19 defect structures with PBEsol, and then, with r²SCAN, the best at each charge that the defect held. A relaxation stops, often at its first step in the second functional, once it is predicted to gain under 4 meV more in the first or 8 meV in the second, and that gain is counted. One that runs out of steps may have up to 50 meV left. The size correction (after Kumagai and Oba) uses a static permittivity of 7.5 to 12.8 by axis. Of two sites it is on the one that is lowest at a charge of −2, by 0.86 eV in PBEsol. Its other charges were started only there, and on another site its levels may differ.", "The band edges are HSE06's, by our DFT code, 2.7 eV apart. Aligned by the mean electrostatic potential, HSE06's valence-band top lies 0.64 eV below r²SCAN's, and its conduction-band bottom 0.24 eV above r²SCAN's, whose gap is 1.85 eV with the supercell's settings. These values leave out spin–orbit coupling, which hardly changes the ground state's gap. Unless it is said below, a deep level stays put while those edges move, so its depth changes by that edge's shift.", "The defect's levels aren't settled, since at a charge of +2 the whole cell rearranged. Started from the same rearrangement, the perfect supercell gains nothing that matters in PBEsol, so the rearrangement is the defect's own, and reaches too far for this cell.", "The study goes on without counting those runs of the defect, so none of the numbers below is settled. That leaves no calculated state at a charge of +2, though one there may be stable. It may lie far lower, so any formation energy below may be far too high, and any charge beyond those that were calculated is a guess. As the Fermi level rises through the gap, the defect's charge goes from +1 to 0. (+1/0) lies 2.40 eV above the valence-band top and 0.34 eV below the conduction-band bottom.", "At a charge of 0, it has 2 O at 1.26 Å and 1 Pb at 2.32 Å, where O had 2 Pb at 2.19 Å and 4 Rb at 2.89 to 3.14 Å (of which 4 Rb are now 3.79 to 5.63 Å away and 1 Pb is now 3.11 Å away), and lies 2.8 Å off the site, and one O atom has moved 1.8 Å off its site. At a charge of +1, with one unpaired electron and 71% of the atoms' spin on two O, one C and one Pb, it has 2 O at 1.26 Å and 1 Pb at 2.37 Å, where O had 2 Pb at 2.19 Å and 4 Rb at 2.89 to 3.14 Å (of which 4 Rb are now 3.52 to 4.27 Å away and 1 Pb is now 2.93 Å away), and lies 1.6 Å off the site, and one O atom has moved 2.8 Å towards the defect's site.", "Formation energy, not settled: 4.96 eV with the Fermi level in mid-gap (3.60 eV at the valence-band top and 5.99 eV at the conduction-band bottom), under the conditions of growth that favour the defect most, with chemical potentials, counted from the elements at 0 K, of −4.88 eV for C and −1.15 eV for O, in equilibrium with solid Rb₄PbO₄ from the Materials Project, solid Rb₂CO₃ from the Materials Project and solid Rb₂Pb₂O₃ from the Materials Project.", "At a charge of 0 the defect can capture a hole from the valence-band top, which frees 2.40 eV. Its luminescence isn't settled, since its levels aren't, so these numbers are only for information. The atoms then rearrange, by 23.7 amu^½ Å in mass-weighted distance, and give 1.26 eV to phonons, so the emission peaks at 1.14 eV. Of that relaxation, 0.31 eV is the correction for the cell's size, mostly for the ions' polarisation beyond it. The motion and its forces are only those within the cell. An atom moves by 1.5 Å or more, so that distance is too long if a like site lies nearer. By the forces that set off that motion, the phonons' mean energy is 44 meV, and so the Huang–Rhys factor is 28. That makes the band 0.56 eV wide at half its height in the cold, and 0.67 eV at 300 K. The two states' parabolas cross 0.26 eV up, which is the classical barrier to capture without light. Any error in HSE06's gap passes into these energies.", "At a charge of +2 at least one starting structure didn't settle, or rearranged the whole cell, and is left out.", "These further numbers aren't settled. A state at a charge of +2 isn't counted, since the whole cell rearranged. If it is counted, then by r²SCAN's own states, at +2, +1, 0, −1 and −2, (+2/+1) lies 0.75 eV below the conduction-band bottom. The formation energy in mid-gap is then 4.34 eV, under the conditions of growth that favour the defect most.", "At a charge of 0 it has moved so far that it is really an interstitial beside a vacancy. Only the nearest neighbours are listed, so longer bonds may be left out."]}, "run_times": {"this_property": ["Our DFT code, r²SCAN single point (24 atoms, 24 k-points): 15 s on 4 vCPUs (Intel Xeon).", "Our DFT code, HSE06 single point with band energies (24 atoms, 24 k-points, bands at 1 k-point): 97 s on 16 vCPUs (AMD EPYC).", "Our DFT code, r²SCAN single point with band energies (24 atoms, 54 k-points, bands at 4 k-points): 31 s on 4 vCPUs (Intel Xeon).", "Our DFT code, r²SCAN DFPT Γ-point phonons, permittivity and Born charges with their ground state (24 atoms, 36 k-points, further k-points of its own for the field's response): 3.9 min on 16 vCPUs (Intel Xeon).", "pydefect, finite-size charge corrections, 21 runs: 3 to 5 s each on 4 vCPUs (Intel Xeon), summing to 75 s.", "Its runs, timed or not, include those on the perfect crystal, and any on an element, but not those behind its hull of competing phases."]}}